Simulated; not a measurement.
{"formula": "BiTiSbO6", "space_group": "P-31c", "property": "lattice thermal conductivity", "of": {"temperature_K": 300}, "method": {"name": "the phonons' Boltzmann equation with three-phonon, four-phonon and isotope scattering, and wave-like tunnelling between branches, on forces from r²SCAN", "program": "The DFT code, phono3py 4.13 and FourPhonon 1.3, with our own scripts for the force constants", "known_error": "In our test of r²SCAN near 300 K on 44 crystals that are bonded in three dimensions, it lay typically 13% above single crystals' measured values and 50% above polycrystals', and one in ten was off by a factor of 2. Our tests had no runs at half the displacements."}, "notes": ["The crystal is taken as perfectly ordered, and any mixing of its elements on one kind of site, as in a solid solution, would usually lower the conductivity, and greatly if their masses differ widely.", "The conductivity is a mean over directions, for the perfect lattice as it is at 0 K, whether or not that survives to this temperature.", "The force constants were fitted to the forces in 78 randomly displaced supercells, with Born charges found by perturbation theory with r²SCAN.", "The strongest bonds set the cubic forces' share, which says little of a loosely held atom.", "The carriers' medians are weighted by the heat that each mode carries, and that of the free path needn't be the product of the other two. These medians follow whichever modes still carry the heat, so more scattering can raise them.", "Branches are counted from the lowest at each wavevector.", "The phonons' mesh has 405 wavevectors, and a listed mode's share of the heat is that of all its equivalent wavevectors together. The modes nearest Γ also stand for the longer waves that the mesh misses, so their shares, and those of the lowest frequencies, depend on the mesh. The four-phonon rates are sampled at random, so the lifetime and share of a mode that is scattered mostly that way can be far off.", "Tunnelling between branches is in the conductivity, and is left out of the shares of the heat and of the medians.", "Wavevectors q are in the reciprocal axes of the conventional cell.", "The vibrations are calculated without spin–orbit coupling, which can shift them with such heavy atoms.", "The remaining notes are on the crystal's structure and ground state.", "With spin–orbit coupling a gap in r²SCAN is usually too narrow, so it needn't be nearer the real one than the gap without."], "structure": {"cell": {"a": 5.231, "c": 9.919}, "sites": [["Bi", "2b", 0, 0, 0], ["Ti", "2c", "1/3", "2/3", 0.25], ["Sb", "2d", "2/3", "1/3", 0.25], ["O", "12i", 0.0023, 0.3715, 0.1413]], "relaxed_in": "r²SCAN", "starting_structure": "a calculated one from the Alexandria database"}, "values": {"conductivity_W_per_m_K": 2.1, "conductivity_by_axis_W_per_m_K": {"a": 2.1, "b": 2.1, "c": 1.9}, "isotopically_pure_conductivity_W_per_m_K": 2.1, "conductivity_in_100_nm_grains_W_per_m_K": 1.9, "conductivity_by_axis_within_one_100_nm_grain_W_per_m_K": {"a": 2.0, "b": 2.0, "c": 1.8}, "frequency_below_which_heat_is_carried_in_100_nm_grains_cm-1": {"50%": 97, "90%": 379}, "percent_of_heat_by_the_lowest_three_branches_in_100_nm_grains": 34, "lattice_thermal_diffusivity_mm2_per_s": 0.84, "isochoric_heat_capacity_MJ_per_m3_K": 2.43, "heat_carriers": {"median_free_path_nm": 2.6, "median_speed_km_per_s": 1.9, "median_lifetime_ps": 1.8, "percent_of_heat_capacity_that_carries_half_the_heat": 5.7}, "frequency_below_which_heat_is_carried_cm-1": {"50%": 88, "90%": 359}, "percent_of_heat_by_frequency_cm-1": {"0 to 100": 55, "100 to 200": 17, "200 to 300": 12, "300 to 400": 7, "400 to 500": 3, "500 to 600": 4, "over 600": 2}, "percent_of_heat_by_branch": {"1": 12, "2": 13, "3": 14, "4": 2, "5": 5, "6": 4, "7 to 54": 50}, "modes_that_carry_the_most_heat": [{"branch": 3, "at": "q = (1/9, 0, 0)", "equivalent_wavevectors": 6, "frequency_cm-1": 51, "speed_km_per_s": 5.7, "lifetime_ps": 5.8, "percent_of_heat": 6.1}, {"branch": 1, "at": "q = (1/9, 0, 1/5)", "equivalent_wavevectors": 12, "frequency_cm-1": 29, "speed_km_per_s": 2.5, "lifetime_ps": 11, "percent_of_heat": 3.8}, {"branch": 2, "at": "q = (1/9, 0, 1/5)", "equivalent_wavevectors": 12, "frequency_cm-1": 32, "speed_km_per_s": 3.0, "lifetime_ps": 7.4, "percent_of_heat": 3.7}, {"branch": 3, "at": "q = (1/9, 0, 1/5)", "equivalent_wavevectors": 12, "frequency_cm-1": 58, "speed_km_per_s": 4.3, "lifetime_ps": 3.1, "percent_of_heat": 3.2}, {"branch": 1, "at": "q = (1/9, 0, 2/5)", "equivalent_wavevectors": 12, "frequency_cm-1": 41, "speed_km_per_s": 2.3, "lifetime_ps": 12, "percent_of_heat": 2.6}, {"branch": 3, "at": "q = (0, 0, 1/5)", "equivalent_wavevectors": 2, "frequency_cm-1": 33, "speed_km_per_s": 4.8, "lifetime_ps": 9.7, "percent_of_heat": 2.2}, {"branch": 2, "at": "q = (1/9, 0, 0)", "equivalent_wavevectors": 6, "frequency_cm-1": 28, "speed_km_per_s": 3.1, "lifetime_ps": 6.8, "percent_of_heat": 2.1}, {"branch": 2, "at": "q = (2/9, −1/9, 1/5)", "equivalent_wavevectors": 6, "frequency_cm-1": 42, "speed_km_per_s": 2.4, "lifetime_ps": 9.9, "percent_of_heat": 1.2}], "heat_capacity_weighted_anharmonic_linewidth_percent_of_frequency": 4.0, "cubic_forces_at_classical_thermal_displacements_percent_of_harmonic": 14, "four_phonon_percent_of_heat_carrying_phonons_scattering": 16, "tunnelling_percent_of_conductivity": 26}, "ground_state": {"method": "r²SCAN", "program": "dft", "energy_above_hull_meV_per_atom": 27, "magnetic_order": "none"}, "notes_on_the_results": {"notes": ["Each supercell was also run at half its displacements. The harmonic constants were fitted to the combination of both sets of forces in which the quartic ones cancel.", "The mean conductivity may not be converged, since in the relaxation-time approximation it changes by 12% between a coarser mesh of phonons and this one.", "The conductivity would be 17% higher without four-phonon scattering, and 1% lower in the relaxation-time approximation.", "Our own correction for the longest sound waves, which phono3py's mesh samples poorly, gives 7% of the conductivity.", "The grains' walls are taken to scatter every phonon. The conductivity in grains includes 0.54 W/(m K) of tunnelling, which was calculated again with the walls' scattering added to the modes' widths. The values by axis within one grain include tunnelling.", "Tunnelling isn't calculated again for the mean values without four-phonon scattering and with one isotope of each element, but is held at 0.54 W/(m K).", "By the fitted force constants, the lowest optical mode at Γ is 38 cm⁻¹, moving the atoms mostly along c, with 39% of its kinetic energy on Sb, 36% on Bi and 18% on O; and the lowest mode of the waves that double the cell, at M, is 31 cm⁻¹, with 83% of its kinetic energy on Bi and 12% on Ti. Under 40 cm⁻¹ the fit can be off by tens of cm⁻¹, and can hide a weak instability. A mode can be low because its atoms are heavy, so these shares needn't show which atom is held most loosely.", "A separate calculation of its harmonic spectrum, by frozen waves, found no imaginary mode at its own wavevectors.", "The remaining notes are on the crystal's structure and ground state.", "Without spin–orbit coupling, a wide gap in r²SCAN of an oxide of Bi is typically within about 10% of the measured edge of absorption."]}, "run_times": {"this_property": ["Drawing of randomly displaced supercells: 2 s on 4 vCPUs (AMD EPYC).", "r²SCAN single point, 76 runs: from 6 s (54 atoms, 2×2×2 k-mesh) to 48 s (72 atoms, 6 k-points) on 16 vCPUs, summing to 15 min.", "r²SCAN single point, 6 runs (54 atoms, 6 k-points): 17 to 21 s each on 4 vCPUs (Intel Xeon), summing to 1.9 min.", "r²SCAN DFPT permittivity and Born charges with their ground state (18 atoms, 75 k-points, further k-points of its own for the field's response): 19 s on 16 vCPUs (AMD EPYC).", "r²SCAN single point, 78 runs: from 21 s (54 atoms, 6 k-points) to 3.6 min (90 atoms, 6 k-points) on 4 vCPUs (Intel Xeon), summing to 1.9 h.", "phono3py and FourPhonon, phonon Boltzmann transport with three-phonon scattering and randomly sampled four-phonon processes, after a fit of force constants to given forces (18 atoms, 405 three-phonon q-points): 4.3 min on 16 vCPUs (Intel Xeon).", "Together these used 13 vCPU-hours."]}}